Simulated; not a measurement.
{"formula": "LaMgIn2", "space_group": "Cmcm", "property": "plasma frequency and Fermi velocity", "method": {"name": "r²SCAN", "program": "The DFT code and BoltzTraP2 26.3.1", "known_error": "In our tests on 28 metals, its plasma frequencies missed the measured ones by 13% in the median and were mostly too high, most of all in the magnets Fe and FeSn, at 1.7 and 2.6 times the measured."}, "notes": ["BoltzTraP2 interpolated the bands from 1145 irreducible k-points. The sums over the Fermi surface are at 300 K, without spin–orbit coupling. The plasma frequency is Drude's, unscreened. All electrons are taken to have one mean free path λ, which isn't calculated. Correlations that make electrons heavier are left out."], "values": {"plasma_frequency_eV": 3.42, "rms_fermi_velocity_1e5_m_per_s": 4.78, "resistivity_times_mean_free_path_1e-16_ohm_m2": 21.6, "lowest_plasma_frequency_eV": 2.93, "highest_plasma_frequency_eV": 3.83, "resistivity_times_mean_free_path_along_best_axis_1e-16_ohm_m2": 19.4, "resistivity_times_mean_free_path_along_worst_axis_1e-16_ohm_m2": 27.8}, "structure": {"cell": {"a": 4.926, "b": 11.875, "c": 7.381}, "sites": [["La", "4c", 0, 0.0903, 0.25], ["Mg", "4c", 0, 0.8001, 0.25], ["In", "8f", 0, 0.3815, 0.0518]], "relaxed_in": "r²SCAN", "starting_structure": "a calculated one from the Alexandria database"}, "ground_state": {"method": "r²SCAN", "program": "dft", "energy_above_hull_meV_per_atom": 30, "magnetic_order": "none"}, "notes_on_the_results": {"notes": ["The plasma frequency is 3.83 eV along b, 3.44 along c and 2.93 along a, with a root mean square of 3.42. On their own k-mesh, these sums have 0.53 states per eV and atom at the Fermi level.", "The resistivity times λ is 19.4 × 10⁻¹⁶ Ω m² along b, 19.6 along c and 27.8 along a, with a harmonic mean of 21.6."]}, "run_times": {"this_property": ["r²SCAN single point with band energies (8 atoms, 240 k-points, bands at 70 k-points): 20 s on 4 vCPUs (AMD EPYC).", "r²SCAN single point with band energies, 6 runs (8 atoms, 240 k-points): from 9 s (bands at 172 k-points) to 23 s (bands at 1,145 k-points) on 16 vCPUs, summing to 91 s.", "BoltzTraP2, band interpolation and Boltzmann transport, 4 runs (8 atoms, 5 bands): from 3 s (70 irreducible k-points) to 8 s (1,145 irreducible k-points) on 4 vCPUs (Intel Xeon), summing to 20 s.", "Together these used 27 vCPU-minutes."]}}